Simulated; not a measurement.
{"material": "amorphous SiO₂/largely crystalline HfO₂ with an oxide layer of 50% In and 50% Sc", "family": "dipole layers between amorphous silica and largely crystalline hafnia", "design": {"dopant": "In", "codopant": "Sc", "share": 50}, "added_cations_1e14_per_cm2": {"In": 3.63, "Sc": 3.63}, "method": "Learned potentials made this structure. NEP89 quenched the two films, and PET-MAD relaxed them, and then, with every mass set to 25 u, melted the middle of the stack at 5000 K, held it at 3200 K for 4.5 ps, cooled it to 1400 K in 9 ps and then to 100 K, and relaxed it. r²SCAN at 500 eV (PAW, Γ point, dipole correction) then relaxed it for up to 12 steps, towards 0.12 eV/Å. Atoms tagged 0 stayed where the potentials put them, and those tagged 2 moved as one body. The undoped stacks' and crystalline oxides' values were calculated beforehand in the DFT code, with the same PAW files. A threshold shift is the vacuum step of a blank, which is the same stack with a layer of HfO₂, less this stack's.", "check_against_measurements": "This method missed its check: for six elements, differences between mean shifts were 0.32 V off, where 0.25 was allowed and predicting no change gives 0.44. That supports a large change's direction, and not its size. The other quantities are unchecked. No measured shift was compared for In. Measured with Sc alone, in other stacks: −0.05 V for a whole film of its oxide, with fixed charge taken out (Adachi et al., ECS Transactions 11(4), 157, 2007).", "limits": "There is no silicon channel, gate metal or fixed charge, and the layer was put at the interface by hand. The potentials have no explicit long-range electrostatics. PET-MAD's energies favour large dipoles more than r²SCAN's do, so it probably exaggerates differences between layers. The slab's free faces can set its gap. The melt's height is fixed by an assumed volume for each oxide, which the added thickness mostly repeats.", "note": "This is one small glass. Its step scatters from glass to glass by 0.6 to 1.2 V, depending on the layer, so only the mean of many is a prediction. A state's shares are as the DFT code divides it among the atoms, and another division would give other shares.", "zero_of_the_shifts": "The blank only adds HfO₂ to HfO₂, which should shift nothing, yet its vacuum step lies 0.26 ± 0.05 V from that of the stack with no layer, for an unknown cause. So the zero of these shifts is unsure by about that much, and those from the blank were mostly more negative than the measured ones. This layer's mean shift is negative from the blank and positive from the stack with no layer, so the calculation doesn't show which way it moves a threshold.", "threshold_shift_of_all_cells_V": {"mean": -0.08, "standard_error": 0.066, "cells": 127, "mean_from_the_stack_with_no_layer": 0.192}, "r2SCAN": {"vacuum_step_hafnia_less_silica_eV": -1.054, "slab_gap_eV": 3.08, "highest_filled_state_shares": {"Si": 0.01, "O": 0.95, "Hf": 0.01, "Sc": 0.01, "In": 0.01}, "lowest_empty_state_shares": {"Si": 0.07, "O": 0.55, "Hf": 0.01, "Sc": 0.02, "In": 0.36}, "threshold_shift_V": -1.347, "largest_force_left_eV_per_angstrom": 0.067, "dopants": {"In": {"effective_coordination_number": 4.28, "oxygen_bond_angstrom": 2.101, "share_of_its_oxygens_on_Si": 0.67, "share_of_its_oxygens_on_Hf": 0.33}, "Sc": {"effective_coordination_number": 4.92, "oxygen_bond_angstrom": 2.113, "share_of_its_oxygens_on_Si": 0.38, "share_of_its_oxygens_on_Hf": 0.67}}, "Si_O_Si_bridges": 39, "oxygens_on_one_Si": 18, "O_O_bonds": 0}, "structure_from_the_learned_potentials": {"cell_angstrom": [10.5, 10.5, 29.0], "elements": "Si O O O O O Si Si Si O O Si O O O O Si O Si O O Si Si O O O Si O O Si O O Si Si O Si O Si O O Si Si Si O O O O O Si O O O O O O O O O Si O O O Si O Si O Si O O O Si O Hf Hf Hf O O O O O O O O O O O O Hf Hf Hf O O Hf Hf Hf O Hf Hf O Hf Hf O O O O O Hf O O O Hf Hf O Hf O O O Hf O Hf O O O O O O O O Hf O O O O O O Hf Hf Hf O Hf O O O O O O O O O Sc Sc Sc In O In O Sc In O In O O O O", "tags": "11100010111010010101100000010100011110001100100101010010101101101001010122221122211221111112112221212121112211112111221221111222221221212221112211111111111111111111", "positions_angstrom": [[8.176, 4.065, 11.183], [8.819, 5.058, 10.034], [3.918, 8.624, 12.334], [1.648, 9.165, 5.702], [3.771, 7.743, 5.325], [7.476, 1.032, 5.966], [6.65, 3.656, 13.715], [8.667, 5.42, 8.379], [8.357, 3.469, 16.428], [2.852, 10.195, 10.48], [6.994, 3.217, 10.456], [5.131, 8.196, 6.112], [8.227, 10.166, 13.402], [7.151, 5.95, 8.259], [3.136, 3.356, 7.268], [4.4, 0.152, 14.68], [9.757, 3.975, 6.356], [0.446, 6.955, 15.559], [4.71, 3.02, 7.24], [7.549, 3.522, 15.042], [2.123, 4.152, 9.527], [0.182, 9.459, 6.319], [2.316, 7.725, 6.021], [6.136, 0.165, 7.988], [9.752, 8.157, 5.981], [8.655, 4.036, 7.545], [6.038, 0.501, 6.428], [5.398, 9.225, 10.167], [9.465, 2.635, 5.551], [2.684, 3.646, 10.982], [4.958, 1.707, 6.302], [1.26, 6.576, 5.602], [10.224, 6.617, 6.166], [3.917, 8.961, 10.789], [9.574, 9.406, 15.572], [5.464, 2.712, 10.311], [6.652, 2.081, 13.13], [5.891, 5.716, 7.27], [1.317, 1.88, 8.569], [0.708, 3.971, 7.073], [6.232, 0.003, 9.628], [4.559, 5.273, 15.3], [0.189, 0.71, 8.728], [9.818, 6.382, 7.738], [8.929, 7.407, 13.965], [0.458, 9.828, 7.894], [9.933, 0.17, 5.603], [5.485, 1.132, 10.592], [9.016, 1.282, 6.319], [4.308, 3.521, 11.1], [6.062, 6.858, 6.096], [0.246, 0.418, 10.337], [9.345, 1.273, 7.94], [4.539, 5.926, 8.161], [3.454, 7.619, 9.973], [2.402, 7.455, 7.631], [7.767, 0.049, 10.136], [9.585, 5.311, 5.428], [1.671, 0.55, 11.195], [2.068, 4.54, 12.15], [4.741, 8.423, 7.682], [6.841, 8.833, 15.017], [10.339, 6.53, 14.121], [5.104, 2.772, 8.784], [8.391, 8.859, 14.502], [5.697, 9.625, 5.605], [1.774, 3.389, 8.139], [7.41, 4.579, 12.555], [5.662, 4.224, 6.67], [2.868, 7.865, 17.067], [3.788, 7.325, 8.438], [7.148, 0.772, 16.375], [4.433, 4.619, 23.235], [7.933, 9.871, 23.254], [6.183, 1.954, 22.139], [7.933, 0.839, 21.861], [2.741, 7.39, 19.848], [1.43, 2.385, 17.751], [6.185, 8.577, 23.623], [4.434, 3.366, 21.651], [7.937, 8.62, 21.668], [7.568, 2.846, 17.723], [0.376, 9.811, 18.059], [6.181, 5.766, 23.668], [6.18, 0.52, 23.675], [9.85, 4.716, 19.739], [6.208, 2.472, 19.964], [2.614, 5.974, 18.035], [4.484, 8.801, 19.33], [6.319, 6.251, 17.984], [6.131, 7.466, 19.981], [4.433, 0.838, 21.854], [9.551, 6.089, 18.33], [0.924, 3.418, 19.466], [4.433, 9.873, 23.25], [0.933, 0.84, 21.854], [0.933, 4.62, 23.241], [8.097, 3.402, 19.619], [4.435, 8.618, 21.667], [1.075, 8.653, 16.388], [7.932, 4.618, 23.239], [2.527, 4.648, 19.645], [2.683, 0.523, 23.671], [1.93, 0.26, 16.324], [8.179, 0.026, 18.692], [7.526, 5.226, 19.193], [2.685, 7.208, 22.148], [9.68, 3.327, 23.614], [9.744, 2.2, 19.985], [5.281, 7.916, 17.64], [4.298, 3.502, 19.554], [1.052, 8.645, 19.574], [9.686, 8.579, 23.624], [7.753, 8.787, 19.554], [9.642, 7.723, 20.023], [2.334, 8.923, 14.747], [7.934, 6.094, 21.855], [9.682, 1.957, 22.143], [4.616, 5.283, 18.618], [9.685, 7.21, 22.149], [2.685, 5.767, 23.669], [2.691, 9.942, 19.535], [4.392, 2.208, 18.033], [8.055, 7.511, 17.974], [2.673, 2.132, 19.998], [2.684, 3.327, 23.606], [0.928, 3.366, 21.657], [9.684, 0.522, 23.675], [2.683, 1.956, 22.137], [7.933, 3.367, 21.654], [5.855, 5.504, 16.228], [9.683, 5.767, 23.669], [0.935, 6.091, 21.855], [4.428, 10.2, 17.576], [0.934, 8.617, 21.667], [2.474, 0.47, 14.429], [0.933, 9.874, 23.25], [6.184, 7.209, 22.147], [6.182, 3.325, 23.608], [2.809, 0.9, 18.128], [0.799, 6.989, 12.904], [0.891, 4.847, 17.7], [4.434, 6.092, 21.85], [2.683, 8.579, 23.621], [1.611, 2.447, 14.43], [9.3, 2.947, 11.737], [3.187, 4.853, 16.178], [8.828, 4.96, 16.826], [9.685, 2.484, 16.26], [1.086, 3.521, 16.15], [0.634, 3.481, 12.978], [6.21, 0.982, 18.172], [8.199, 1.052, 11.834], [10.35, 4.862, 14.147], [2.702, 7.362, 13.338], [5.996, 10.025, 19.686], [4.434, 8.694, 15.974], [6.425, 0.426, 14.523], [1.431, 0.136, 12.716], [9.219, 0.47, 16.99], [4.193, 6.747, 14.649], [0.764, 7.256, 18.112], [5.155, 4.202, 14.136], [2.003, 2.168, 11.296]]}, "structure_after_r2SCAN": {"cell_angstrom": [10.5, 10.5, 29.0], "elements": "Si O O O O O Si Si Si O O Si O O O O Si O Si O O Si Si O O O Si O O Si O O Si Si O Si O Si O O Si Si Si O O O O O Si O O O O O O O O O Si O O O Si O Si O Si O O O Si O Hf Hf Hf O O O O O O O O O O O O Hf Hf Hf O O Hf Hf Hf O Hf Hf O Hf Hf O O O O O Hf O O O Hf Hf O Hf O O O Hf O Hf O O O O O O O O Hf O O O O O O Hf Hf Hf O Hf O O O O O O O O O Sc Sc Sc In O In O Sc In O In O O O O", "tags": "11100010111010010101100000010100011110001100100101010010101101101001010122221122211221111112112221212121112211112111221221111222221221212221112211111111111111111111", "positions_angstrom": [[8.224, 4.137, 11.135], [8.878, 5.118, 10.003], [3.987, 8.794, 12.29], [1.648, 9.165, 5.702], [3.771, 7.743, 5.325], [7.476, 1.032, 5.966], [6.753, 3.818, 13.636], [8.667, 5.42, 8.379], [8.54, 3.716, 16.287], [2.865, 10.26, 10.393], [7.046, 3.287, 10.399], [5.131, 8.196, 6.112], [8.387, 10.334, 13.324], [7.151, 5.95, 8.259], [3.136, 3.356, 7.268], [4.542, 0.368, 14.562], [9.757, 3.975, 6.356], [0.629, 7.148, 15.439], [4.71, 3.02, 7.24], [7.698, 3.73, 14.923], [2.145, 4.189, 9.494], [0.182, 9.459, 6.319], [2.316, 7.725, 6.021], [6.136, 0.165, 7.988], [9.752, 8.157, 5.981], [8.655, 4.036, 7.545], [6.038, 0.501, 6.428], [5.427, 9.273, 10.119], [9.465, 2.635, 5.551], [2.741, 3.704, 10.94], [4.958, 1.707, 6.302], [1.26, 6.576, 5.602], [10.224, 6.617, 6.166], [3.945, 9.042, 10.734], [9.727, 9.598, 15.473], [5.518, 2.754, 10.3], [6.755, 2.252, 13.048], [5.891, 5.716, 7.27], [1.317, 1.88, 8.569], [0.708, 3.971, 7.073], [6.279, 0.042, 9.619], [4.719, 5.49, 15.199], [0.189, 0.71, 8.728], [9.818, 6.382, 7.738], [9.048, 7.568, 13.91], [0.458, 9.828, 7.894], [9.933, 0.17, 5.603], [5.569, 1.18, 10.611], [9.016, 1.282, 6.319], [4.365, 3.578, 11.078], [6.062, 6.858, 6.096], [0.249, 0.464, 10.342], [9.345, 1.273, 7.94], [4.539, 5.926, 8.161], [3.48, 7.666, 9.969], [2.402, 7.455, 7.631], [7.82, 0.083, 10.094], [9.585, 5.311, 5.428], [1.708, 0.616, 11.152], [2.126, 4.62, 12.087], [4.741, 8.423, 7.682], [6.976, 9.024, 14.929], [10.463, 6.701, 14.032], [5.104, 2.772, 8.784], [8.533, 9.037, 14.428], [5.697, 9.625, 5.605], [1.774, 3.389, 8.139], [7.479, 4.737, 12.459], [5.662, 4.224, 6.67], [3.051, 8.121, 16.948], [3.788, 7.325, 8.438], [7.349, 1.002, 16.254], [4.626, 4.929, 23.082], [8.127, 10.182, 23.1], [6.376, 2.265, 21.985], [8.126, 1.15, 21.708], [2.936, 7.679, 19.713], [1.615, 2.646, 17.595], [6.378, 8.888, 23.47], [4.628, 3.676, 21.497], [8.13, 8.931, 21.515], [7.754, 3.113, 17.588], [0.513, 10.052, 17.922], [6.374, 6.077, 23.515], [6.373, 0.831, 23.521], [10.043, 4.991, 19.599], [6.398, 2.765, 19.817], [2.802, 6.236, 17.921], [4.665, 9.085, 19.18], [6.51, 6.538, 17.834], [6.328, 7.751, 19.82], [4.626, 1.149, 21.7], [9.73, 6.349, 18.179], [1.119, 3.696, 19.318], [4.626, 10.184, 23.097], [1.126, 1.15, 21.701], [1.126, 4.931, 23.088], [8.297, 3.688, 19.474], [4.629, 8.929, 21.514], [1.226, 8.871, 16.269], [8.125, 4.929, 23.086], [2.722, 4.924, 19.511], [2.876, 0.834, 23.518], [2.108, 0.469, 16.212], [8.369, 0.318, 18.581], [7.752, 5.515, 19.016], [2.878, 7.519, 21.994], [9.873, 3.637, 23.461], [9.942, 2.484, 19.824], [5.463, 8.188, 17.491], [4.502, 3.783, 19.405], [1.235, 8.924, 19.435], [9.879, 8.89, 23.471], [7.949, 9.064, 19.401], [9.826, 7.998, 19.874], [2.471, 9.125, 14.642], [8.127, 6.405, 21.702], [9.876, 2.268, 21.989], [4.818, 5.567, 18.494], [9.878, 7.52, 21.996], [2.878, 6.078, 23.515], [2.863, 10.222, 19.368], [4.59, 2.496, 17.875], [8.25, 7.794, 17.809], [2.876, 2.418, 19.838], [2.878, 3.638, 23.453], [1.122, 3.677, 21.504], [9.878, 0.833, 23.522], [2.876, 2.266, 21.984], [8.126, 3.678, 21.5], [6.029, 5.741, 16.1], [9.876, 6.078, 23.516], [1.128, 6.402, 21.701], [4.616, 10.473, 17.43], [1.127, 8.928, 21.514], [2.618, 0.671, 14.322], [1.126, 10.184, 23.096], [6.377, 7.52, 21.994], [6.375, 3.636, 23.454], [3.015, 1.182, 17.979], [0.894, 7.155, 12.79], [1.076, 5.11, 17.578], [4.628, 6.402, 21.697], [2.876, 8.89, 23.468], [1.756, 2.634, 14.345], [9.358, 3.037, 11.682], [3.358, 5.08, 16.08], [9.031, 5.208, 16.664], [9.86, 2.729, 16.102], [1.251, 3.795, 16.025], [0.691, 3.592, 12.927], [6.397, 1.253, 18.038], [8.312, 1.145, 11.736], [10.477, 5.033, 14.07], [2.786, 7.518, 13.292], [6.181, 10.303, 19.533], [4.593, 8.934, 15.844], [6.574, 0.613, 14.445], [1.485, 0.243, 12.679], [9.414, 0.722, 16.872], [4.34, 6.945, 14.535], [0.96, 7.513, 17.992], [5.27, 4.377, 14.064], [2.065, 2.226, 11.229]]}, "run_times": ["melt and quench of 2 cells with the learned potential PET-MAD, 64 runs (164 atoms): 2,557 to 7,213 s each on 4 vCPUs (AMD EPYC, Intel Xeon).", "r²SCAN relaxation, 128 runs (164 atoms): 101 to 719 s each on 16 vCPUs (AMD EPYC, Intel Xeon).", "HSE06 single point, 4 runs (164 atoms): 594 to 761 s each on 16 vCPUs (AMD EPYC, Intel Xeon)."]}